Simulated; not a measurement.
{"formula": "CdBeSe2", "space_group": "Pmn2_1", "property": "electronic permittivity and Born charges", "method": {"name": "HSE06 perturbation theory, with the ions held, on the structure from r²SCAN", "program": "dft", "known_error": "In our tests of HSE06 on 19 crystals without moments, the electronic permittivity was typically 2% from the measured one, and at worst 35% too low."}, "notes": ["The indices and the reflectance, at normal incidence, hold well below the gap and above the vibrations, and the polarisability is by Clausius and Mossotti's relation. A single permittivity is a mean over directions, and the single index and the reflectance follow from the mean electronic permittivity. The principal indices are listed lowest first, and the birefringence is their spread.", "Tensors have x along a and y in the plane of a and b, and a Born tensor is that of the atom at its site's listed position, with a row for each direction of the field. An element's sites are numbered in the structure's order.", "The structure's stability wasn't tested in HSE06.", "The remaining notes are on the crystal's structure and ground state.", "The gap in r²SCAN is typically 20 to 30% too narrow, by our tests."], "caution": "Some of these results are doubtful; see the notes after them.", "values": {"electronic_permittivity": 5.96, "refractive_index": 2.44, "principal_refractive_indices": [2.398, 2.427, 2.495], "birefringence": 0.098, "reflectance_below_the_gap": 0.175, "electronic_polarisability_Å3_per_formula_unit": 13.2, "electronic_permittivity_tensor": [[5.75, 0, 0], [0, 6.23, 0], [0, 0, 5.89]], "born_charges_e": [{"site": "Cd", "mean": 2.17, "tensor": [[2.04, 0, 0], [0, 2.3, 0.08], [0, -0.13, 2.17]]}, {"site": "Be", "mean": 1.79, "tensor": [[1.83, 0, 0], [0, 1.83, 0.02], [0, 0.27, 1.71]]}, {"site": "Se1", "mean": -1.92, "tensor": [[-2.03, 0, 0], [0, -1.77, 0.14], [0, 0.12, -1.94]]}, {"site": "Se2", "mean": -2.04, "tensor": [[-1.83, 0, 0], [0, -2.35, -0.25], [0, -0.15, -1.94]]}]}, "structure": {"cell": {"a": 3.918, "b": 8.101, "c": 5.614}, "sites": [["Cd", "2a", 0, 0.1479, 0], ["Be", "2a", 0, 0.6087, 0.001], ["Se", "2a", 0, 0.4086, 0.2799], ["Se", "2a", 0, 0.8492, 0.1897]], "relaxed_in": "r²SCAN", "starting_structure": "a calculated one from the Alexandria database"}, "ground_state": {"method": "r²SCAN", "program": "dft", "energy_above_hull_meV_per_atom": 57, "magnetic_order": "none"}, "notes_on_the_results": {"notes": ["Those differ slightly, which adds to the error of any difference between the runs, and can by itself fail a check.", "The field's k-mesh was a little too coarse. So HSE06's response is corrected by two thirds of the change that r²SCAN shows from that mesh to a converged one, since HSE06's electronic permittivity changed by about that share in our tests. Uncorrected, the mean electronic permittivity is 5.81."]}, "run_times": {"this_property": ["HSE06 single point (8 atoms, 36 k-points): 16 s on 16 vCPUs (Intel Xeon).", "HSE06 DFPT permittivity and Born charges with their ground state (8 atoms, 36 k-points): 20 min on 16 vCPUs (Intel Xeon).", "r²SCAN DFPT permittivity and Born charges with their ground state (8 atoms, 36 k-points): 1.9 min on 4 vCPUs (Intel Xeon).", "r²SCAN DFPT permittivity and Born charges with their ground state (8 atoms, 96 k-points, further k-points of its own for the field's response): 53 s on 16 vCPUs (Intel Xeon).", "Together these used 5.7 vCPU-hours."]}}